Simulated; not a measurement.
{"formula": "Zn8Sb", "space_group": "I4/mmm", "property": "relaxed structure and formation energy", "method": {"name": "r²SCAN", "program": "dft", "known_error": "On alloys and other crystals with few anions or none in our tests, it missed measured formation enthalpies by 0.05 eV per atom and volumes by 1.5% on average. Its competing phases and elements may have used any of our builds. Put on one zero, their energies agreed within 0.13 meV per atom in nine of ten, but about one magnetic run in fifty ended in another state."}, "notes": ["A learned potential took the relaxation's first steps, and DFT finished it. No distortion of lower symmetry was looked for, except any that an order of spins or orbitals brings, so the crystal may be unstable against one.", "The values with spin–orbit coupling rest on a further run, with no atom moved. All the others leave it out.", "The hull is built from a list of measured and predicted phases of these elements, in the same method. Most of those were relaxed by a learned potential and then loosely by DFT, which in a few left the potential's cell as it was.", "The states at the Fermi level are averaged over about 0.1 eV.", "A label such as Zn1 counts that element's sites, in the structure's order.", "The formation energy is relative to hcp Zn and rhombohedral Sb.", "Our list of phases has no other structure of this formula, so none was compared."], "caution": "Some of these results are doubtful; see the notes after them.", "structure": {"cell": {"a": 8.533, "c": 3.989}, "sites": [["Zn", "8h", 0.3189, 0.3189, 0], ["Zn", "8i", 0.3459, 0, 0], ["Sb", "2a", 0, 0, 0]], "relaxed_in": "r²SCAN", "before_relaxation": {"source": "a calculated one from the Alexandria database", "space_group": "I4/mmm", "cell": {"a": 8.683, "c": 4.036}, "sites": [["Zn", "8h", 0.3202, 0.3202, 0], ["Zn", "8i", 0.3448, 0, 0], ["Sb", "2a", 0, 0, 0]]}}, "values": {"formation_energy_eV_per_atom": 0.122, "energy_above_hull_meV_per_atom": 138, "cohesive_energy_eV_per_atom": 1.47, "band_gap_eV": 0.0, "states_at_fermi_level_per_eV_per_atom": 0.3, "unenhanced_sommerfeld_coefficient_mJ_per_K2_per_mol_of_atoms": 0.7, "density_g_per_cm3": 7.37, "volume_Å3_per_atom": 16.14, "magnetic_order": "none", "formation_energy_with_spin_orbit_eV_per_atom": 0.123, "band_gap_with_spin_orbit_eV": 0.0, "states_at_fermi_level_with_spin_orbit_per_eV_per_atom": 0.3, "dimensions_of_bonding": 3, "is_polar": false, "nearest_neighbours_Å": {"Zn–Zn": 2.6, "Zn–Sb": 2.95}, "neighbours": {"Zn1": "10 Zn at 2.60 to 3.09 Å and 2 Sb at 2.96 Å [cuboctahedron]", "Zn2": "11 Zn (1 at 2.63, 6 at 2.73 and 4 at 2.89 Å) and 1 Sb at 2.95 Å [cuboctahedron]", "Sb": "12 Zn (4 at 2.95 and 8 at 2.96 Å) [cuboctahedron]"}, "shortest_distances_of_other_pairs_Å": {"Sb–Sb": 3.99}, "lowest_mixture_of_other_formulas": [{"formula": "Zn", "share_of_atoms": 0.833}, {"formula": "ZnSb2", "space_group": "P2_1/c", "share_of_atoms": 0.167, "formation_energy_eV_per_atom": -0.097, "structure_is_by_analogy": true}], "energy_above_that_mixture_meV_per_atom": 138}, "notes_on_the_results": {"notes": ["In a separate calculation of its elastic constants at 0 K, a strain lowered the structure's energy, so it came out mechanically unstable. These values are for it undistorted.", "No lower state came from starting with parallel spins."]}, "run_times": {"relaxation_and_ground_state": ["The learned potential PET-MAD, first guess at the structure, which DFT may not use (9 atoms): 12 s on 4 vCPUs (AMD EPYC).", "r²SCAN single point, 5 runs (9 atoms): from 11 s (192 k-points, light settings) to 18 s (648 k-points) on 4 vCPUs (Intel Xeon), summing to 71 s.", "r²SCAN relaxation, 2 runs (9 atoms, 5 steps): 7 s (320 k-points) and 9 s (648 k-points) on 16 vCPUs (Intel Xeon).", "r²SCAN single point with band energies (9 atoms, 320 k-points, bands at 150 k-points): 4 s on 16 vCPUs (AMD EPYC).", "r²SCAN single point with density of states (9 atoms, 192 k-points, 1,536-point k-mesh for the density of states): 20 s on 4 vCPUs (Intel Xeon).", "r²SCAN+SOC single point with density of states (9 atoms, 192 k-points, 1,536-point k-mesh for the density of states): 10 s on 16 vCPUs (AMD EPYC).", "Together these used 15 vCPU-minutes."]}}